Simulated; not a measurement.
{"formula": "MgZn4Al", "space_group": "Immm", "property": "relaxed structure and formation energy", "method": {"name": "r²SCAN", "program": "dft", "known_error": "On alloys and other crystals with few anions or none in our tests, it missed measured formation enthalpies by 0.05 eV per atom and volumes by 1.5% on average. Its competing phases and elements may have used any of our builds. Put on one zero, their energies agreed within 0.13 meV per atom in nine of ten, but about one magnetic run in fifty ended in another state."}, "notes": ["A learned potential took the relaxation's first steps, and DFT finished it. No distortion of lower symmetry was looked for, except any that an order of spins or orbitals brings, so the crystal may be unstable against one.", "The hull is built from a list of measured and predicted phases of these elements, in the same method. Most of those were relaxed by a learned potential and then loosely by DFT, which in a few left the potential's cell as it was.", "The states at the Fermi level are averaged over about 0.1 eV.", "The formation energy is relative to hcp Mg, hcp Zn and fcc Al.", "Our list of phases has no other structure of this formula, so none was compared."], "structure": {"cell": {"a": 4.171, "b": 6.073, "c": 7.607}, "sites": [["Mg", "2a", 0, 0, 0], ["Zn", "8l", 0, 0.2288, 0.3364], ["Al", "2d", 0.5, 0, 0.5]], "relaxed_in": "r²SCAN", "before_relaxation": {"source": "a calculated one from the Alexandria database", "space_group": "Immm", "cell": {"a": 4.207, "b": 6.155, "c": 7.79}, "sites": [["Mg", "2a", 0, 0, 0], ["Zn", "8l", 0, 0.2316, 0.3369], ["Al", "2d", 0.5, 0, 0.5]]}}, "values": {"formation_energy_eV_per_atom": 0.017, "energy_above_hull_meV_per_atom": 104, "cohesive_energy_eV_per_atom": 1.85, "band_gap_eV": 0.0, "states_at_fermi_level_per_eV_per_atom": 0.28, "unenhanced_sommerfeld_coefficient_mJ_per_K2_per_mol_of_atoms": 0.67, "density_g_per_cm3": 5.39, "volume_Å3_per_atom": 16.06, "magnetic_order": "none", "dimensions_of_bonding": 3, "is_polar": false, "nearest_neighbours_Å": {"Zn–Zn": 2.48, "Zn–Al": 2.8, "Mg–Zn": 2.91}, "neighbours": {"Mg": "12 Zn (4 at 2.91 and 8 at 2.93 Å) and 2 Al at 3.04 Å", "Zn": "4 Zn (2 at 2.48, 1 at 2.49 and 1 at 2.78 Å), 3 Al (2 at 2.80 and 1 at 3.04 Å) and 3 Mg (1 at 2.91 and 2 at 2.93 Å)", "Al": "12 Zn (8 at 2.80 and 4 at 3.04 Å) and 2 Mg at 3.04 Å"}, "lowest_mixture_of_other_formulas": [{"formula": "Mg2Zn11", "space_group": "Pm-3", "share_of_atoms": 0.619, "formation_energy_eV_per_atom": -0.084, "structure_is_from": "the Materials Project"}, {"formula": "MgZn2", "space_group": "P6_3/mmc", "share_of_atoms": 0.214, "formation_energy_eV_per_atom": -0.165, "structure_is_from": "the Materials Project"}, {"formula": "Al", "share_of_atoms": 0.167}], "energy_above_that_mixture_meV_per_atom": 104}, "notes_on_the_results": {"notes": ["No lower state came from starting with parallel spins."]}, "run_times": {"relaxation_and_ground_state": ["The learned potential PET-MAD, first guess at the structure, which DFT may not use (6 atoms): 11 s on 4 vCPUs (Intel Xeon).", "r²SCAN single point, 5 runs (6 atoms): from 4 s (360 k-points, light settings) to 8 s (360 k-points, spin-polarised, light settings) on 4 vCPUs (AMD EPYC), summing to 30 s.", "r²SCAN relaxation, 2 runs (6 atoms): 4 s (500 k-points, 5 steps) and 17 s (1,008 k-points, 9 steps) on 16 vCPUs.", "r²SCAN single point with band energies (6 atoms, 576 k-points, bands at 356 k-points): 12 s on 16 vCPUs (AMD EPYC).", "Together these used 12 vCPU-minutes."]}}